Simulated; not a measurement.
{"step": "SiH2* → SiH* + H*", "face": "Ir(100)", "about": "Part of a network of reactions for the thermal atomic layer deposition of Ir on itself. The slab was cut from the crystal at rev-vdW-DF2's lattice (a = 3.859 Å), and is 7.7 Å thick, with its lowest 60% of atoms held. In rev-vdW-DF2 its surface energy is 22% above that of the lowest face that was tried, (111). In rev-vdW-DF2's tests of this slab with Cl, CO and an adatom, a finer k-mesh than the energies' moved an energy of adsorption by up to 0.009 eV (0.5%), a wider cell (where the site was the same) by 0.02 eV (0.9%), and more held layers by 0.06 eV (3.3%), where the percentages are of those energies' mean size. This face is as it was cut. A real clean Ir(100) takes on a denser, nearly hexagonal top layer, which many adsorbates undo, and which wasn't calculated.", "method": "Plane-wave PAW DFT in our DFT code. rev-vdW-DF2 made the structures and vibrations, from starts that learned potentials proposed, and r²SCAN+rVV10, optB88-vdW and RPBE are single points on those structures. optB88-vdW is close kin to rev-vdW-DF2, so their agreement shows little, and RPBE has no dispersion, so it binds large fragments too weakly. A star marks what is adsorbed. Each fragment is alone in its cell on a clean face, where a film that grows is crowded and rough. Energies are electronic, with no zero-point energy unless they say so. The slab is Ir80, with its lowest 48 atoms held, in a cell of 1.19 nm² by 25 Å, with a dipole correction. Its k-mesh is 2×2 shifted for structures and 3×3 shifted for energies, which are extrapolated from a Gaussian smearing of 0.2 eV. Each energy had a search for lower electronic states. rev-vdW-DF2's also tested for a magnet, and the other methods have spin only where it found one. Wavenumbers are with the slab held still, so by the reduced mass the stretch of a bond to one of its atoms is too low, by up to about half where that atom is much the lighter. Reactants and products are each at their lowest found, and apart, from runs that aren't among those timed here. Atoms count as bonded within 1.22 times the sum of their covalent radii plus 0.1 Å, and hollows of different stacking aren't told apart.", "search": "The learned potential PET-MAD began 18 scans and 40 guesses with the bonds half made, and refined the lowest. Another learned potential climbed from 32 copies of the lowest tops. DFT tried 2 of the lowest paths, and a lower one may exist. Moves between sites and conformers are taken to be faster than the step. One calculator jumped between all these structures, which is the likely cause of any warning on its trajectory's energy.", "known_errors": ["Against 15 barriers of small molecules on Ru, Rh, Ir and NiAl, derived from measurements (three are those of functionals that match molecular beams, one of them RPBE), the mean absolute error was 0.41 eV (46% of the mean size) in rev-vdW-DF2, 0.50 (55%) in r²SCAN+rVV10, 0.35 (39%) in optB88-vdW and 0.16 (18%) in RPBE. On average rev-vdW-DF2 put the 7 from the gas 0.56 eV (77%) too low, the 5 splittings on the surface 0.29 eV (31%) too low and the 3 recombinations 0.28 eV (22%) too high. In rev-vdW-DF2, 29 differences between them of over 0.2 eV (0.87 on average) were 58% off, and 86% had the right sign. So rev-vdW-DF2 missed our pass mark (0.2 eV and 25%, with differences under 50% off and 85% right in sign). RPBE met it. Trends between faces are barely tested. No measured case had a halogen, a precursor or a large ligand, or was on Mo or a silicide.", "A random 162 steps were searched again on PET-MAD alone, about three times as hard and from another seed. In rev-vdW-DF2 its top was over 0.1 eV lower (about 14% of a typical barrier) in 24, and that much higher in 11. Only 10 of the lower ones were converged saddles that lead to the products, and those were at most 0.5 eV lower.", "As a test of the program alone, VASP made r²SCAN+rVV10 single points on the same structures for 1099 steps of smaller fragments without spin. Its barriers differed from our DFT code's by a mean 0.004 eV (0.6% of their mean size), and by at most 0.03."], "outcome": "In DFT a rough band between a minimum of the reactants and one of the products showed no saddle above both, so the top is the highest minimum on it.", "top_above_the_reactants_eV": {"rev-vdW-DF2": 0.0, "r²SCAN+rVV10": 0.0, "optB88-vdW": 0.0, "RPBE": 0.0, "range": "0.00 eV, of values near zero (0.00 eV without RPBE)"}, "reaction_energy_eV": {"rev-vdW-DF2": -1.72, "r²SCAN+rVV10": -1.97, "optB88-vdW": -1.57, "RPBE": -1.64, "range": "0.40 eV, 23% of their mean size (0.40 eV without RPBE)", "signs": "agree"}, "rates": {"about": "By transition-state theory, at kT/h over the highest in free energy of the top and the two sides, with no tunnelling, diffusion or count of equivalent paths. Where two fragments meet, a constant is per site, and is to be multiplied by both coverages. The adsorbate's atoms vibrate harmonically on a rigid slab, with imaginary modes and those under 50 cm⁻¹ raised to that, which understates the entropy of what is loosely bound.", "°C": [200, 300, 400], "forward": {"rev-vdW-DF2_zero_point_change_to_the_top_eV": 0.0, "rev-vdW-DF2_prefactor_over_the_top_at_300_°C_per_s": "1.2e+13", "log10_rate_constant_per_s": {"rev-vdW-DF2": [13.0, 13.1, 13.1], "r²SCAN+rVV10": [13.0, 13.0, 13.1], "optB88-vdW": [13.0, 13.1, 13.1], "RPBE": [13.0, 13.1, 13.1], "range": [0.0, 0.1, 0.0], "range_without_RPBE": [0.0, 0.1, 0.0]}}, "backward": {"rev-vdW-DF2_zero_point_change_to_the_top_eV": 0.03, "rev-vdW-DF2_prefactor_over_the_top_at_300_°C_per_s": "5.5e+13", "log10_rate_constant_per_s": {"rev-vdW-DF2": [-5.1, -1.7, 0.7], "r²SCAN+rVV10": [-7.8, -3.9, -1.2], "optB88-vdW": [-3.5, -0.4, 1.8], "RPBE": [-4.2, -1.0, 1.2], "range": [4.3, 3.5, 3.0], "range_without_RPBE": [4.3, 3.5, 3.0]}}}, "in_rev-vdW-DF2": {"apart": {"SiH2*": "Si to 2 Ir", "H*": "H to 2 Ir", "SiH*": "Si to 4 Ir"}, "along_the_path": {"before": {"eV_against_the_top_on_the_structures_mesh": 0.0, "parting_Si1–H3_Å": 1.5, "bonded": "Si to 2 Ir"}, "top": {"eV_against_the_top_on_the_structures_mesh": 0.0, "parting_Si1–H3_Å": 1.5, "bonded": "Si to 2 Ir"}, "after": {"eV_against_the_top_on_the_structures_mesh": -1.71, "parting_Si1–H3_Å": 3.14, "bonded": "Si to 4 Ir; H to 2 Ir"}}, "at_the_top": {"bonds_to_the_slab_Å": {"Si1–Ir(s)": [2.39, 2.39]}, "own_bonds_Å": {"Si1–H2": 1.5, "Si1–H3": 1.5}, "bader_charge_e": 0.74, "bader_charges_e": {"Si1": 2.0, "H2": -0.63, "H3": -0.64}, "work_function_eV": {"clean": 5.81, "with_it": 5.66}, "d_band_centre_of_the_bonded_atoms_when_clean_eV": -2.02, "largest_move_of_a_slab_atom_Å": 0.04, "wavenumbers_cm-1": "41 199 358 395 469 574 927 2109 2121", "structure_Å": "Si1 0.00 0.00 2.00; H2 0.00 1.20 2.90; H3 0.00 -1.22 2.87; Ir(s) -1.36 0.02 0.04; Ir(s) 1.37 0.02 0.04"}}, "run_times": ["a search for a fragment's poses with the learned potential PET-MAD (83 atoms): 189 s on 16 vCPUs (AMD EPYC).", "a search for a step's saddles with the learned potential PET-MAD (83 atoms): 1,259 s on 16 vCPUs (Intel Xeon).", "rev-vdW-DF2 search for a saddle and its ends in our DFT code, with the learned potential PET-MAD choosing the steps, 2 runs (83 atoms): 167 to 2,371 s each on 16 vCPUs (AMD EPYC, Intel Xeon).", "rev-vdW-DF2 relaxation of a slab in our DFT code (80 atoms): 58 s on 16 vCPUs (Intel Xeon).", "rev-vdW-DF2 single point on a slab in our DFT code, with a search for lower electronic states, 3 runs (80 to 83 atoms): 29 to 641 s each on 16 vCPUs (AMD EPYC).", "r²SCAN+rVV10 single point on a slab in our DFT code, with a search for lower electronic states, 2 runs (80 to 83 atoms): 193 to 443 s each on 16 vCPUs (AMD EPYC, Intel Xeon).", "optB88-vdW single point on a slab in our DFT code, with a search for lower electronic states, 2 runs (80 to 83 atoms): 49 to 82 s each on 16 vCPUs (AMD EPYC).", "RPBE single point on a slab in our DFT code, with a search for lower electronic states, 2 runs (80 to 83 atoms): 56 to 71 s each on 16 vCPUs (AMD EPYC).", "searches for saddles and their ends with a learned potential, and not DFT (83 atoms): 7 s on one shared H100.", "rev-vdW-DF2 force constants of an adsorbate by finite differences in our DFT code (83 atoms): 649 s on 16 vCPUs (Intel Xeon)."]}